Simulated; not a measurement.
{"formula": "Ca11Mn2N10", "space_group": "Cm", "property": "magnetic ground state among collinear orders", "method": {"name": "r²SCAN", "program": "dft", "known_error": "On insulators without a U in our tests, it told rightly whether a magnet has a net moment or is an antiferromagnet in 124 of 135, missed measured ordered moments by 0.4 μB on average, and gave an order to 9 of 22 that really have none. Its competing phases and elements may have used one too. Put on one zero, their energies agreed within 0.13 meV per atom in nine of ten, but about one magnetic run in fifty ended in another state."}, "notes": ["The moments are spins alone, and a site's is that within a sphere whose radius is about 0.4 of its atom's shortest bond.", "A label such as Mn1 counts that element's sites, in the structure's order."], "caution": "Some of these results are doubtful; see the notes after them.", "structure": {"cell": {"a": 6.327, "b": 10.416, "c": 12.293, "beta": 93.53}, "sites": [["Ca", "2a", 0, 0, 0], ["Ca", "2a", 0.2025, 0, 0.3627], ["Ca", "2a", 0.4202, 0, 0.6184], ["Ca", "4b", 0.017, 0.1951, 0.6103], ["Ca", "4b", 0.1007, 0.3066, 0.3794], ["Ca", "4b", 0.4097, 0.2154, 0.8655], ["Ca", "4b", 0.4544, 0.1965, 0.1186], ["Mn", "2a", 0.7884, 0, 0.2407], ["Mn", "2a", 0.8301, 0, 0.7476], ["N", "2a", 0.0878, 0, 0.7282], ["N", "2a", 0.5148, 0, 0.2555], ["N", "4b", 0.1637, 0.1965, 0.9957], ["N", "4b", 0.1873, 0.3577, 0.7296], ["N", "4b", 0.3073, 0.166, 0.494], ["N", "4b", 0.4088, 0.3575, 0.2641]], "relaxed_in": "r²SCAN", "starting_structure": "a calculated one from the Alexandria database"}, "values": {"magnetic_order": "ferromagnetic", "kind_of_order_is_decided_in_this_method": false, "net_moment_μB_per_formula_unit": 2.0, "magnetisation_T": 0.058, "site_moments_μB": {"Mn1": 0.79, "Mn2": 0.8, "N1": -0.1, "N2": 0.07, "N4": 0.04, "N6": -0.05}, "list_of_orders": [{"order": "spins opposed in all of the Mn1–Mn2 pairs at 6.08 Å, none of the Mn1–Mn1 pairs at 6.09 Å and none of the Mn1–Mn2 pairs at 6.22 Å", "energy_meV_per_magnetic_atom": -0.1}, {"order": "parallel spins", "energy_meV_per_magnetic_atom": 0}, {"order": "spins opposed in all of the Mn1–Mn2 pairs at 6.08 Å, half of the Mn1–Mn1 pairs at 6.09 Å and none of the Mn1–Mn2 pairs at 6.22 Å", "energy_meV_per_magnetic_atom": 0.5}]}, "ground_state": {"method": "r²SCAN", "program": "dft", "energy_above_hull_meV_per_atom": 79}, "notes_on_the_results": {"notes": ["By their coarse meshes of k-points, the list's energies can be several meV off.", "The lowest orders that were compared lie within 1 meV per magnetic atom of each other, so in this method the crystal would order only below about 10 K, if at all, unless other pairs of spins couple more strongly.", "The magnetic order is undecided, since the lowest states are too close to rank with confidence. One of them has opposed spins and no net moment, and the values are for another.", "No state is clearly lower than this one, of those found from 18 collinear starts. The list's distances and energies, per Mn, are from rougher runs with fewer k-points, on the structure relaxed from parallel spins. With the full k-points, and relaxed only where that promised a gain, the best other state lies 0.1 meV per Mn lower. That is so slight that parallel spins are shown by convention. In the rougher runs, an opposed order at +1.3 meV per Mn has a gap in r²SCAN that is 0.16 eV wider than parallel spins'. The list leaves out further states, from +0.5 up.", "Without a U, the gap in r²SCAN of a compound with moments on an open d shell can be several times too narrow."]}}